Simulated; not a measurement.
{"material": "CuZn(110) on TiO₂(101) (rutile structure)", "family": "metal films on oxides and halides", "design": {"metal": "CuZn(110)", "substrate": "TiO2(101)"}, "interface": "CuZn(110) on TiO₂(101) (rutile structure)", "metal_structure": "caesium chloride", "model": "A clean film on a clean face, at 0 K. It is strained to a common cell with at least six of its atoms to a layer, and never to a smaller one or a multiple of that, even where the two lattices match, so it usually meets the face at many different sites. The work of adhesion is the work to part them, or twice the metal's surface energy if that is less. The contact angle follows from it by the Young–Dupré equation.", "method": "r²SCAN+rVV10 with PAW at 450 eV, in the DFT code. The learned potential PET-MAD searched for the face's reconstruction and the film's placing, and DFT relaxed the lowest that it found, with the ceramic's lower half held and the film's outer layers rigid. There is no dipole correction. Each material's crystal and surface energy, and an insulator's band edges, were calculated once beforehand, and aren't among this design's timed runs.", "check_against_measurements": {"summary": "The work of adhesion was compared with published wetting, mostly read at second hand (Harding 1970, Ogino 1973, Li 1992, Gladkikh 2015, and others). Nearly all is of liquid drops, whose works were divided by 0.78, the median ratio of the liquids' measured tensions to the calculated surface energies. On 46 pairs, changes were 0.73 J/m² off, against 0.84 for predicting none, but changes of substrate alone were no better than predicting none, and Fe, Co and Ni on silica came out about 1 J/m² too low. So the least change is supported only for a change of metal. A single contact angle, fitted to all pairs, does better, at 0.60. Pairs that reacted in the laboratory were left out, though some are allowed here, such as Ti on MgO. The angle was not scored, and the height and the barrier are unchecked. Three pairs that were found later, on Y₂O₃ and BaTiO₃, were missed by 0.4 to 0.6 J/m², and leave those figures nearly as they are. Only 16 of the listed crystals were compared, so the rest are unchecked, as are films of Sb, Bi and compounds.", "properties": {"work of adhesion": {"bar": "missed, with an error in a change of 0.73 J/m² where at most 0.45 was allowed, and 73% of signs right where 80% were needed", "least_change_taken_as_resolved": "0.8 J/m²"}}, "failed": {"a work of adhesion's change between two substrates": "an error in a change of 0.68 J/m², against a bar of 0.45 and 0.60 for predicting no change"}}, "warnings": ["A barrier below about 1 eV may be no barrier at all, since r²SCAN's Fermi level stops near its own conduction edge, which lies up to 0.8 eV below HSE06's.", "There is no Hubbard U, and no spin unless the metal is a magnet, so electrons that pass to the oxide's cations are poorly described.", "The film is perfectly ordered, and none of its elements is let gather at a face. Its contact angle is only formal."], "work_of_adhesion_J_per_m2": 0.94, "work_to_part_J_per_m2": 0.94, "work_to_part_before_sides_relax_J_per_m2": 1.31, "work_to_part_by_PET_MAD_J_per_m2": 0.68, "given_back_as_sides_relax_J_per_m2": {"film": 0.09, "ceramic": 0.27}, "contact_angle_degrees": 115, "metal_surface_energy_J_per_m2": 1.61, "ceramic_surface_energy_mean_of_both_faces_J_per_m2": 1.44, "first_layer_above_highest_ceramic_atom_angstrom": 1.78, "first_layer_to_nearest_ceramic_atom": {"Cu–O": {"least_angstrom": 2.01, "mean_angstrom": 2.5, "film_atoms": 8, "film_atoms_near_the_least": 4, "near_means_within_angstrom": 0.35}, "Cu–Ti": {"least_angstrom": 2.91, "mean_angstrom": 3.15, "film_atoms": 8, "film_atoms_near_the_least": 6, "near_means_within_angstrom": 0.35}, "Zn–O": {"least_angstrom": 2.01, "mean_angstrom": 2.41, "film_atoms": 8, "film_atoms_near_the_least": 5, "near_means_within_angstrom": 0.35}, "Zn–Ti": {"least_angstrom": 2.93, "mean_angstrom": 3.08, "film_atoms": 8, "film_atoms_near_the_least": 7, "near_means_within_angstrom": 0.35}}, "in_the_top_angstrom_of_a_cell_of_the_bare_face": "2 O and 2 Ti", "area_angstrom2": 99.9, "film_principal_strains": [0.0456, 0.0003], "angle_as_laid_between_film_shortest_in_plane_bond_and_face_shortest_repeat_degrees": 40.4, "k_mesh": [4, 2, 1], "electron_barrier_with_HSE06_edges_eV": 0.41, "ceramic_HSE06_gap_on_its_mesh_eV": 3.39, "barrier_range_over_the_middle_atoms_eV": 0.48, "barrier_definition": "The bulk's HSE06 conduction edge, lined up on the electrostatic potential at the slab's middle atoms, less the slab's r²SCAN+rVV10 Fermi level. The range is the span of those atoms' line-ups. That span is between single sites of a thin, relaxed slab, and isn't the mean's error. In 173 test designs the innermost atoms alone moved the mean by at most about 0.25 eV.", "bulk_HSE06_and_r2SCAN_edges_seconds_on_16_CPUs": 7, "crystals": ["CuZn is indexed in Pm-3m, with a = 2.906 Å, as DFT relaxed it. It started from the Crystallography Open Database's entry 9008814, which PET-MAD relaxed first."], "structure_relaxed_by_PET_MAD": {"cell_angstrom": [[-5.452, 4.583, 0.0], [-10.903, -9.167, 0.0], [0.0, 0.0, 27.991]], "elements": ["O", "O", "O", "O", "O", "O", "O", "O", "Ti", "Ti", "Ti", "Ti", "Ti", "Ti", "Ti", "Ti", "O", "O", "O", "O", "O", "O", "O", "O", "O", "O", "O", "O", "O", "O", "O", "O", "Ti", "Ti", "Ti", "Ti", "Ti", "Ti", "Ti", "Ti", "O", "O", "O", "O", "O", "O", "O", "O", "O", "O", "O", "O", "O", "O", "O", "O", "Ti", "Ti", "Ti", "Ti", "Ti", "Ti", "Ti", "Ti", "O", "O", "O", "O", "O", "O", "O", "O", "O", "O", "O", "O", "O", "O", "O", "O", "Ti", "Ti", "Ti", "Ti", "Ti", "Ti", "Ti", "Ti", "O", "O", "O", "O", "O", "O", "O", "O", "Zn", "Zn", "Zn", "Zn", "Zn", "Zn", "Zn", "Zn", "Cu", "Cu", "Cu", "Cu", "Cu", "Cu", "Cu", "Cu", "Zn", "Zn", "Zn", "Zn", "Zn", "Zn", "Zn", "Zn", "Cu", "Cu", "Cu", "Cu", "Cu", "Cu", "Cu", "Cu", "Zn", "Zn", "Zn", "Zn", "Zn", "Zn", "Zn", "Zn", "Cu", "Cu", "Cu", "Cu", "Cu", "Cu", "Cu", "Cu", "Zn", "Zn", "Zn", "Zn", "Zn", "Zn", "Zn", "Zn", "Cu", "Cu", "Cu", "Cu", "Cu", "Cu", "Cu", "Cu"], "positions_angstrom": [[-9.826, -1.323, 5.5], [-9.826, -5.907, 5.5], [-4.374, 3.26, 5.5], [-4.374, -1.323, 5.5], [-7.1, -0.968, 5.5], [-7.1, -5.552, 5.5], [-12.551, -5.552, 5.5], [-1.648, -0.968, 5.5], [-8.551, -4.825, 6.308], [-14.002, -4.825, 6.308], [-3.099, -0.242, 6.308], [-8.551, -0.242, 6.308], [-5.825, -2.05, 6.308], [-11.277, -2.05, 6.308], [-11.277, -6.633, 6.308], [-5.825, 2.534, 6.308], [-7.477, -3.198, 6.947], [-12.928, -3.198, 6.947], [-2.025, 1.386, 6.947], [-7.477, 1.386, 6.947], [-10.203, -3.677, 6.947], [-10.203, -8.261, 6.947], [-4.751, 0.906, 6.947], [-4.751, -3.677, 6.947], [-5.959, -1.374, 7.987], [-11.411, -1.374, 7.987], [-11.411, -5.957, 7.987], [-5.959, 3.21, 7.987], [-8.685, -0.918, 7.987], [-8.685, -5.501, 7.987], [-14.137, -5.501, 7.987], [-3.234, -0.918, 7.987], [-10.287, -4.426, 8.648], [-15.739, -4.426, 8.648], [-4.836, 0.157, 8.648], [-10.287, 0.157, 8.648], [-7.561, -2.449, 8.649], [-13.013, -2.449, 8.649], [-13.013, -7.032, 8.649], [-7.561, 2.135, 8.649], [-9.074, -3.189, 9.462], [-14.526, -3.189, 9.462], [-3.622, 1.395, 9.462], [-9.074, 1.395, 9.462], [-6.348, -3.686, 9.462], [-11.8, -3.686, 9.462], [-11.8, -8.27, 9.462], [-6.348, 0.897, 9.462], [-7.549, -1.406, 10.482], [-7.541, -5.999, 10.471], [-12.995, -5.979, 10.463], [-2.104, -1.402, 10.45], [-10.263, -0.891, 10.463], [-10.266, -5.477, 10.477], [-4.824, 3.697, 10.449], [-4.834, -0.882, 10.46], [-6.34, -4.723, 11.2], [-11.783, -4.695, 11.211], [-0.903, -0.136, 11.208], [-6.368, -0.114, 11.208], [-9.083, -2.179, 11.234], [-9.068, -6.754, 11.227], [-3.624, 2.425, 11.182], [-3.635, -2.155, 11.189], [-10.66, -3.207, 11.968], [-10.652, -7.814, 11.974], [-5.218, 1.386, 11.92], [-5.242, -3.187, 11.919], [-7.939, -3.694, 11.937], [-13.382, -3.685, 11.952], [-2.494, 0.922, 11.924], [-7.963, 0.929, 11.958], [-9.138, -1.385, 12.988], [-9.142, -6.026, 13.001], [-14.628, -5.954, 12.952], [-3.736, -1.377, 12.953], [-6.442, -0.844, 12.993], [-11.856, -0.91, 12.98], [-11.89, -5.522, 12.986], [-6.458, 3.671, 12.936], [-8.043, -4.462, 13.573], [-13.547, -4.484, 13.568], [-2.686, 0.14, 13.542], [-8.136, 0.166, 13.594], [-10.819, -2.451, 13.646], [-10.831, -7.027, 13.588], [-5.376, 2.155, 13.558], [-5.415, -2.4, 13.534], [-6.831, -3.185, 14.448], [-12.235, -3.311, 14.45], [-12.231, -7.926, 14.426], [-6.815, 1.4, 14.471], [-9.498, -3.703, 14.417], [-14.944, -3.644, 14.565], [-4.07, 1.001, 14.412], [-9.572, 1.011, 14.445], [-11.039, 4.115, 16.372], [-6.928, 5.274, 16.352], [-14.646, 0.152, 16.308], [-10.307, 1.236, 16.342], [-11.936, 7.03, 16.281], [-18.618, -1.109, 16.463], [-14.037, -2.593, 16.132], [-15.264, 3.049, 16.389], [-13.405, 4.815, 16.527], [-9.478, 6.198, 16.36], [-17.129, 1.016, 16.425], [-12.765, 2.31, 16.231], [-8.732, 3.401, 16.555], [-4.575, 4.171, 16.146], [-16.299, -1.705, 16.604], [-12.225, -0.818, 16.416], [-13.212, 3.458, 18.453], [-9.159, 4.796, 18.454], [-16.662, -0.353, 18.494], [-12.554, 0.738, 18.32], [-8.424, 1.808, 18.414], [-9.768, 7.62, 18.375], [-15.931, -3.413, 18.333], [-17.269, 2.449, 18.451], [-11.522, 5.606, 18.338], [-7.39, 6.643, 18.422], [-14.934, 1.519, 18.368], [-10.806, 2.64, 18.386], [-6.791, 3.823, 18.387], [-19.012, 0.558, 18.294], [-14.261, -1.322, 18.341], [-10.17, -0.125, 18.427], [-10.953, 4.192, 20.436], [-6.864, 5.338, 20.436], [-14.36, 0.182, 20.436], [-10.271, 1.328, 20.436], [-11.634, 7.057, 20.436], [-18.449, -0.964, 20.436], [-13.679, -2.683, 20.436], [-15.042, 3.046, 20.436], [-13.338, 5.052, 20.436], [-9.249, 6.198, 20.436], [-16.745, 1.041, 20.436], [-12.656, 2.187, 20.436], [-8.568, 3.333, 20.436], [-4.479, 4.479, 20.436], [-16.064, -1.823, 20.436], [-11.975, -0.677, 20.436], [-12.997, 3.619, 22.49], [-8.908, 4.765, 22.49], [-16.404, -0.391, 22.49], [-12.316, 0.755, 22.49], [-8.227, 1.901, 22.49], [-9.59, 7.63, 22.49], [-15.723, -3.256, 22.49], [-17.086, 2.474, 22.49], [-11.294, 5.625, 22.491], [-7.205, 6.77, 22.491], [-14.701, 1.614, 22.491], [-10.612, 2.76, 22.491], [-6.523, 3.906, 22.491], [-18.79, 0.468, 22.491], [-14.019, -1.25, 22.491], [-9.931, -0.104, 22.491]]}, "structure_relaxed_by_DFT": {"cell_angstrom": [[-5.452, 4.583, 0.0], [-10.903, -9.167, 0.0], [0.0, 0.0, 27.991]], "elements": ["O", "O", "O", "O", "O", "O", "O", "O", "Ti", "Ti", "Ti", "Ti", "Ti", "Ti", "Ti", "Ti", "O", "O", "O", "O", "O", "O", "O", "O", "O", "O", "O", "O", "O", "O", "O", "O", "Ti", "Ti", "Ti", "Ti", "Ti", "Ti", "Ti", "Ti", "O", "O", "O", "O", "O", "O", "O", "O", "O", "O", "O", "O", "O", "O", "O", "O", "Ti", "Ti", "Ti", "Ti", "Ti", "Ti", "Ti", "Ti", "O", "O", "O", "O", "O", "O", "O", "O", "O", "O", "O", "O", "O", "O", "O", "O", "Ti", "Ti", "Ti", "Ti", "Ti", "Ti", "Ti", "Ti", "O", "O", "O", "O", "O", "O", "O", "O", "Zn", "Zn", "Zn", "Zn", "Zn", "Zn", "Zn", "Zn", "Cu", "Cu", "Cu", "Cu", "Cu", "Cu", "Cu", "Cu", "Zn", "Zn", "Zn", "Zn", "Zn", "Zn", "Zn", "Zn", "Cu", "Cu", "Cu", "Cu", "Cu", "Cu", "Cu", "Cu", "Zn", "Zn", "Zn", "Zn", "Zn", "Zn", "Zn", "Zn", "Cu", "Cu", "Cu", "Cu", "Cu", "Cu", "Cu", "Cu", "Zn", "Zn", "Zn", "Zn", "Zn", "Zn", "Zn", "Zn", "Cu", "Cu", "Cu", "Cu", "Cu", "Cu", "Cu", "Cu"], "positions_angstrom": [[-9.826, -1.323, 5.5], [-9.826, -5.907, 5.5], [-4.374, 3.26, 5.5], [-4.374, -1.323, 5.5], [-7.1, -0.968, 5.5], [-7.1, -5.552, 5.5], [-12.551, -5.552, 5.5], [-1.648, -0.968, 5.5], [-8.551, -4.825, 6.308], [-14.002, -4.825, 6.308], [-3.099, -0.242, 6.308], [-8.551, -0.242, 6.308], [-5.825, -2.05, 6.308], [-11.277, -2.05, 6.308], [-11.277, -6.633, 6.308], [-5.825, 2.534, 6.308], [-7.477, -3.198, 6.947], [-12.928, -3.198, 6.947], [-2.025, 1.386, 6.947], [-7.477, 1.386, 6.947], [-10.203, -3.677, 6.947], [-10.203, -8.261, 6.947], [-4.751, 0.906, 6.947], [-4.751, -3.677, 6.947], [-5.959, -1.374, 7.987], [-11.411, -1.374, 7.987], [-11.411, -5.957, 7.987], [-5.959, 3.21, 7.987], [-8.685, -0.918, 7.987], [-8.685, -5.501, 7.987], [-14.137, -5.501, 7.987], [-3.234, -0.918, 7.987], [-10.287, -4.426, 8.648], [-15.739, -4.426, 8.648], [-4.836, 0.157, 8.648], [-10.287, 0.157, 8.648], [-7.561, -2.449, 8.649], [-13.013, -2.449, 8.649], [-13.013, -7.032, 8.649], [-7.561, 2.135, 8.649], [-9.074, -3.189, 9.462], [-14.526, -3.189, 9.462], [-3.622, 1.395, 9.462], [-9.074, 1.395, 9.462], [-6.348, -3.686, 9.462], [-11.8, -3.686, 9.462], [-11.8, -8.27, 9.462], [-6.348, 0.897, 9.462], [-7.544, -1.405, 10.437], [-7.537, -5.999, 10.434], [-12.987, -5.981, 10.421], [-2.098, -1.399, 10.417], [-10.262, -0.888, 10.428], [-10.262, -5.476, 10.441], [-4.818, 3.705, 10.418], [-4.828, -0.883, 10.423], [-6.361, -4.711, 11.208], [-11.797, -4.671, 11.226], [-0.918, -0.119, 11.212], [-6.391, -0.123, 11.201], [-9.113, -2.187, 11.243], [-9.09, -6.759, 11.229], [-3.624, 2.429, 11.187], [-3.65, -2.165, 11.201], [-10.645, -3.202, 11.955], [-10.638, -7.805, 11.973], [-5.204, 1.388, 11.894], [-5.222, -3.181, 11.924], [-7.927, -3.695, 11.915], [-13.372, -3.686, 11.938], [-2.479, 0.929, 11.927], [-7.942, 0.935, 11.946], [-9.113, -1.362, 12.952], [-9.131, -6.001, 12.974], [-14.636, -5.928, 12.933], [-3.719, -1.36, 12.932], [-6.429, -0.851, 12.97], [-11.845, -0.916, 12.956], [-11.883, -5.526, 12.958], [-6.451, 3.668, 12.92], [-8.057, -4.46, 13.583], [-13.565, -4.477, 13.592], [-2.688, 0.134, 13.57], [-8.129, 0.165, 13.605], [-10.827, -2.413, 13.666], [-10.839, -6.988, 13.607], [-5.388, 2.155, 13.534], [-5.405, -2.385, 13.569], [-6.837, -3.175, 14.422], [-12.226, -3.292, 14.421], [-12.215, -7.918, 14.412], [-6.813, 1.423, 14.46], [-9.496, -3.691, 14.418], [-14.919, -3.614, 14.564], [-4.071, 1.02, 14.396], [-9.568, 0.988, 14.444], [-11.044, 4.079, 16.328], [-6.956, 5.265, 16.328], [-14.652, 0.122, 16.279], [-10.273, 1.305, 16.344], [-11.923, 7.017, 16.279], [-18.654, -1.096, 16.417], [-14.036, -2.534, 16.138], [-15.244, 3.03, 16.374], [-13.393, 4.831, 16.507], [-9.487, 6.182, 16.322], [-17.141, 1.003, 16.374], [-12.787, 2.3, 16.189], [-8.72, 3.404, 16.506], [-4.596, 4.265, 16.225], [-16.344, -1.735, 16.571], [-12.171, -0.753, 16.387], [-13.183, 3.47, 18.403], [-9.124, 4.796, 18.404], [-16.644, -0.333, 18.434], [-12.516, 0.762, 18.284], [-8.382, 1.824, 18.36], [-9.752, 7.605, 18.342], [-15.928, -3.383, 18.306], [-17.231, 2.461, 18.387], [-11.489, 5.57, 18.292], [-7.375, 6.662, 18.373], [-14.888, 1.525, 18.329], [-10.763, 2.693, 18.371], [-6.746, 3.824, 18.353], [-19.013, 0.576, 18.238], [-14.236, -1.299, 18.321], [-10.144, -0.106, 18.364], [-10.958, 4.2, 20.369], [-6.87, 5.345, 20.369], [-14.366, 0.189, 20.369], [-10.277, 1.335, 20.369], [-11.64, 7.064, 20.369], [-18.454, -0.957, 20.369], [-13.684, -2.675, 20.369], [-15.047, 3.054, 20.369], [-13.343, 5.059, 20.369], [-9.255, 6.205, 20.369], [-16.751, 1.049, 20.369], [-12.662, 2.194, 20.369], [-8.573, 3.34, 20.369], [-4.484, 4.486, 20.369], [-16.069, -1.816, 20.369], [-11.98, -0.67, 20.369], [-13.003, 3.627, 22.424], [-8.914, 4.772, 22.424], [-16.41, -0.384, 22.424], [-12.321, 0.762, 22.424], [-8.232, 1.908, 22.424], [-9.595, 7.637, 22.424], [-15.728, -3.248, 22.424], [-17.091, 2.481, 22.424], [-11.299, 5.632, 22.424], [-7.21, 6.778, 22.424], [-14.706, 1.622, 22.424], [-10.618, 2.767, 22.424], [-6.529, 3.913, 22.424], [-18.795, 0.476, 22.424], [-14.025, -1.243, 22.424], [-9.936, -0.097, 22.424]]}, "run_times": ["search of a film's placings with PET-MAD (160 atoms): 90 s on 16 vCPUs (Intel Xeon).", "r²SCAN+rVV10 relaxation of a slab, 5 runs (64 to 160 atoms): 68 to 641 s each on 16 vCPUs (AMD EPYC, Intel Xeon).", "r²SCAN+rVV10 levels of a slab (160 atoms): 116 s on 16 vCPUs (AMD EPYC)."]}